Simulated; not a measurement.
{"subject": "Diffusion of Zn in place of Si, with one Si vacancy, along the Σ5 (210)[001] symmetric tilt boundary of NiSi2 (fluorite)", "series": ["Vacancies, alone or with a guest, diffusing along the Σ5 (210)[001] symmetric tilt boundary of NiSi2 (fluorite), in which the moving element changes", "Diffusion of Zn in place of Si, with one Si vacancy, along grain boundaries of NiSi2 (fluorite), in which the boundary changes"], "method": "Plane-wave PAW r²SCAN, at a cutoff of 480 eV, with no spin–orbit coupling, zero-point energy, tunnelling or entropy. The periodic cell has 252 sites and one defect, 10.8 Å from its images. Its size is fixed, as are the atoms at its second boundary, 12.9 Å away. The perfect crystal's cell has 96 sites, and meshes that are about as dense. A learned potential proposed the defect's forms and the hops between them, some of several atoms at once, within about 4.5 Å of the boundary. An optimiser of ours then relaxed on r²SCAN's forces the forms that might be lowest, and the forms and saddles of the lowest routes, aiming at 0.03 eV/Å, on 3 k-points and with a Gaussian smearing of 0.25 eV. Those runs had no spin. It passed by those of the host's hops that the potential, corrected by the case's DFT results, put about 0.3 eV or more under their route's top. For some lesser hop it found only a path that stays under the route's top, and no saddle. Hops in which atoms pass from site to site in a ring round the cell, or that take an antisite about half its width from the rest of the defect, were left out. Each relaxed hop was traced from end to end, in steps that move no atom by more than about 1 Å, so a short one may have no points but its ends and its top. No frequencies were calculated. Each energy is a single point on 19 k-points, with a search for lower electronic states, extrapolated from a smearing of 0.15 eV. There the program solves a few k-points and interpolates to the rest, and the search's trials take a coarser mesh. The other methods are such single points on r²SCAN's deciding structures, on 19 k-points, scaled to their own volume of NiSi2: PBEsol (360 eV, lengths × 1.0007) and RPBE (360 eV, lengths × 1.0174). Lengths, charges and moments are r²SCAN's. A route is a chain of hops that carries Zn on without end, at least partly along the named direction, and its migration barrier is its highest point over that defect's lowest form. A guest and its vacancy or extra atom travel together, within about half the cell's width, so routes on which they part are left out. Of the host's atoms only Si was sent from site to site, so forms and routes with antisites weren't sought, though any that turned up count. They could raise or lower the barrier. Each migration barrier counts from the lowest state in its own cell, so where the boundary binds the mover it can have a higher one than the crystal and still carry more.", "known_errors": "In random cases without a gap, a second search, twice as hard and on another potential, changed the easiest direction's value by 0.03 eV on average (2% of the mean value), and by over 0.1 eV in 4 of 32, and the other direction's by 0.02 eV on average (1% of the mean value), and by over 0.1 eV in 3 of 32. In tests, mostly of metals' grain boundaries, a new search in a cell of about twice the area changed the easiest direction's value by 0.15 eV on average (8% of the mean value), and by over 0.1 eV in 7 of 12, and the other direction's by 0.13 eV on average (6% of the mean value), and by over 0.1 eV in 3 of 11. One ordered boundary or interface at 0 K isn't a real one, which is more disordered and has many routes. ", "lab_check": "Too few measurements could be compared to pass or fail our migration barriers in conducting compounds. The mean error of r²SCAN was 1.56 eV for 3 loosely measured activation energies of guests in films of TiN (205% of their size, with all of ours too high). Such measurements disagree widely, and a film may have open gaps between its grains.", "clean_boundary": {"method": "r²SCAN", "crystal": "fluorite", "sigma": 5, "disorientation_deg": 36.87, "energy_J_m2": 0.953, "excess_volume_A": 0.22, "roomiest_hole_radius_A": 2.45, "roomiest_hole_radius_in_the_bulk_A": 2.33, "repeat_in_coincidence_cells": 2, "found_by": "A search of 6,243 trials on interatomic potentials, ranked by the learned PET-MAD, varied the grains' slide, the boundary's number of atoms and its repeat, at the crystal's composition. r²SCAN relaxed the lowest candidates, and this is the lowest of those that ended soundly, or the simplest that ties with it. Another form lies within 3% of its energy.", "parted_faces": "That work of separation is to the faces that its cut leaves. "}, "in_the_perfect_crystal": [{"defect": "Zn in place of Si, with one Si vacancy", "searched": {"PET-MAD": {"starts": 105, "forms": 8, "paths": 11}, "r²SCAN": {"forms": 5, "paths": 2}}, "forms": [{"form": "A", "Zn": {"neighbours_A": {"Ni": [2.43, 2.43, 2.43, 2.44], "Si": [2.65, 2.66, 2.66, 2.67, 2.67, 2.67]}, "next_atom_beyond_those_A": 3.8, "Voronoi_volume_A3": 14.4, "from_the_nearest_Si_site_A": 0.01, "Bader_charge_e": 0.4}, "emptiest_Si_site_before_it_was_emptied": {"neighbours_A": {"Ni": [2.33, 2.33, 2.33, 2.33], "Si": [2.69, 2.69, 2.69, 2.69, 2.69, 2.69]}, "next_atom_beyond_those_A": 3.81, "Voronoi_volume_A3": 14.0}, "nearest_atom_to_that_site_now_A": 2.42, "Zn_to_that_A": 4.65, "over_the_lowest_form_eV": {"r²SCAN": 0.0}}, {"form": "B", "Zn": {"neighbours_A": {"Ni": [2.43, 2.43, 2.43, 2.43], "Si": [2.66, 2.66, 2.66, 2.66, 2.67, 2.67]}, "next_atom_beyond_those_A": 3.81, "Voronoi_volume_A3": 14.4, "from_the_nearest_Si_site_A": 0.0, "Bader_charge_e": 0.4}, "emptiest_Si_site_before_it_was_emptied": {"neighbours_A": {"Ni": [2.33, 2.33, 2.33, 2.33], "Si": [2.69, 2.69, 2.69, 2.69, 2.69, 2.69]}, "next_atom_beyond_those_A": 3.81, "Voronoi_volume_A3": 14.0}, "nearest_atom_to_that_site_now_A": 2.43, "Zn_to_that_A": 6.02, "over_the_lowest_form_eV": {"r²SCAN": 0.03}}, {"form": "C", "Zn": {"neighbours_A": {"Ni": [2.4, 2.43, 2.44, 2.45], "Si": [2.65, 2.66, 2.66, 2.67, 2.67, 2.68]}, "next_atom_beyond_those_A": 3.8, "Voronoi_volume_A3": 14.4, "from_the_nearest_Si_site_A": 0.01, "Bader_charge_e": 0.4}, "emptiest_Si_site_before_it_was_emptied": {"neighbours_A": {"Ni": [2.33, 2.33, 2.33, 2.33], "Si": [2.69, 2.69, 2.69, 2.69, 2.69, 2.69]}, "next_atom_beyond_those_A": 3.81, "Voronoi_volume_A3": 14.0}, "nearest_atom_to_that_site_now_A": 2.39, "Zn_to_that_A": 3.8, "over_the_lowest_form_eV": {"r²SCAN": 0.15}}, {"form": "D", "Zn": {"neighbours_A": {"Ni": [2.42, 2.43, 2.49, 2.49], "Si": [2.65, 2.65, 2.65, 2.65, 2.78]}, "next_atom_beyond_those_A": 3.67, "Voronoi_volume_A3": 16.1, "from_the_nearest_Si_site_A": 0.1, "Bader_charge_e": 0.4}, "emptiest_Si_site_before_it_was_emptied": {"neighbours_A": {"Ni": [2.33, 2.33, 2.33, 2.33], "Si": [2.69, 2.69, 2.69, 2.69, 2.69, 2.69]}, "next_atom_beyond_those_A": 3.81, "Voronoi_volume_A3": 14.0}, "nearest_atom_to_that_site_now_A": 2.43, "Zn_to_that_A": 2.59, "over_the_lowest_form_eV": {"r²SCAN": 0.37}}], "main_hops": [{"hop": 1, "between_forms": ["D", "D"], "atoms_that_move_A": [["Zn", 2.49]], "Zn_at_the_top": {"neighbours_A": {"Ni": [2.22, 2.22]}, "next_atom_beyond_those_A": 2.95, "Voronoi_volume_A3": 18.0, "Bader_charge_e": 0.49}, "top_over_its_two_ends_eV": {"r²SCAN": [0.7, 0.7]}, "top_over_the_lowest_form_eV": {"r²SCAN": 1.07}}, {"hop": 2, "between_forms": ["C", "D"], "atoms_that_move_A": [["Si", 2.52]], "Si_at_the_top": {"neighbours_A": {"Ni": [2.12, 2.15]}, "next_atom_beyond_those_A": 2.72, "Voronoi_volume_A3": 17.5, "Bader_charge_e": 0.63}, "top_over_its_two_ends_eV": {"r²SCAN": [1.32, 1.09]}, "top_over_the_lowest_form_eV": {"r²SCAN": 1.46}}], "lowest_route_in_any_direction": {"hops_in_a_repeat": 10, "repeat_A": 5.38, "highest_hop": 2, "migration_barrier_eV": {"r²SCAN": 1.46, "PBEsol": 1.34, "RPBE": 1.26}}}], "at_the_boundary": [{"defect": "Zn in place of Si, with one Si vacancy", "searched": {"PET-MAD": {"starts": 675, "forms": 449, "paths": 771}, "r²SCAN": {"forms": 46, "paths": 23, "further_tops_looked_at": 15}}, "forms": [{"form": "A", "Zn": {"height_A": 0.18, "neighbours_A": {"Ni": [2.37, 2.41, 2.43], "Si": [2.53, 2.57, 2.58, 2.63, 2.63, 2.84]}, "next_atom_beyond_those_A": 3.54, "Voronoi_volume_A3": 15.0, "from_the_nearest_Si_site_A": 0.03, "Bader_charge_e": 0.31}, "emptiest_Si_site_before_it_was_emptied": {"height_A": 1.02, "neighbours_A": {"Ni": [2.29, 2.31, 2.47], "Si": [2.35, 2.47, 2.63, 2.66]}, "next_atom_beyond_those_A": 3.04, "Voronoi_volume_A3": 15.1}, "nearest_atom_to_that_site_now_A": 2.2, "Zn_to_that_A": 4.54, "over_the_lowest_form_eV": {"r²SCAN": 0.0}}, {"form": "B", "Zn": {"height_A": 2.29, "neighbours_A": {"Ni": [2.42, 2.45, 2.46, 2.72], "Si": [2.51, 2.55, 2.6, 2.74, 2.75, 2.76]}, "next_atom_beyond_those_A": 3.64, "Voronoi_volume_A3": 14.6, "from_the_nearest_Si_site_A": 0.02, "Bader_charge_e": 0.36}, "emptiest_Si_site_before_it_was_emptied": {"height_A": 0.16, "neighbours_A": {"Ni": [2.28, 2.33, 2.39], "Si": [2.48, 2.56, 2.58, 2.59, 2.63, 2.89]}, "next_atom_beyond_those_A": 3.53, "Voronoi_volume_A3": 14.2}, "nearest_atom_to_that_site_now_A": 2.34, "Zn_to_that_A": 3.82, "over_the_lowest_form_eV": {"r²SCAN": 0.0}}, {"form": "C", "Zn": {"height_A": 1.85, "neighbours_A": {"Ni": [2.41, 2.46, 2.55, 2.61], "Si": [2.46, 2.5, 2.6, 2.77, 2.83, 2.91]}, "next_atom_beyond_those_A": 3.73, "Voronoi_volume_A3": 14.8, "from_the_nearest_Si_site_A": 0.14, "Bader_charge_e": 0.35}, "emptiest_Si_site_before_it_was_emptied": {"height_A": 0.16, "neighbours_A": {"Ni": [2.28, 2.33, 2.39], "Si": [2.48, 2.56, 2.58, 2.59, 2.63, 2.89]}, "next_atom_beyond_those_A": 3.53, "Voronoi_volume_A3": 14.2}, "nearest_atom_to_that_site_now_A": 2.37, "Zn_to_that_A": 3.39, "over_the_lowest_form_eV": {"r²SCAN": 0.04}}, {"form": "D", "Zn": {"height_A": 0.15, "neighbours_A": {"Ni": [2.38, 2.41, 2.45], "Si": [2.51, 2.53, 2.57, 2.6, 2.62]}, "next_atom_beyond_those_A": 3.5, "Voronoi_volume_A3": 15.3, "from_the_nearest_Si_site_A": 0.09, "Bader_charge_e": 0.24}, "emptiest_Si_site_before_it_was_emptied": {"height_A": 0.16, "neighbours_A": {"Ni": [2.28, 2.33, 2.39], "Si": [2.48, 2.56, 2.58, 2.59, 2.63, 2.89]}, "next_atom_beyond_those_A": 3.53, "Voronoi_volume_A3": 14.2}, "nearest_atom_to_that_site_now_A": 2.31, "Zn_to_that_A": 2.9, "over_the_lowest_form_eV": {"r²SCAN": 0.44}}, {"form": "E", "Zn": {"height_A": 0.17, "neighbours_A": {"Ni": [2.4, 2.4, 2.46], "Si": [2.51, 2.52, 2.64, 2.67, 2.71]}, "next_atom_beyond_those_A": 3.51, "Voronoi_volume_A3": 15.9, "from_the_nearest_Si_site_A": 0.13, "Bader_charge_e": 0.27}, "emptiest_Si_site_before_it_was_emptied": {"height_A": 0.1, "neighbours_A": {"Ni": [2.27, 2.33, 2.35], "Si": [2.49, 2.56, 2.6, 2.61, 2.64, 2.89]}, "next_atom_beyond_those_A": 3.47, "Voronoi_volume_A3": 14.2}, "nearest_atom_to_that_site_now_A": 1.86, "Zn_to_that_A": 2.8, "host_atoms_well_off_their_sites": 1, "over_the_lowest_form_eV": {"r²SCAN": 0.48}}, {"form": "F", "Zn": {"height_A": 0.15, "neighbours_A": {"Ni": [2.35, 2.43, 2.44], "Si": [2.55, 2.59, 2.59, 2.64, 2.69, 2.83]}, "next_atom_beyond_those_A": 3.45, "Voronoi_volume_A3": 15.1, "from_the_nearest_Si_site_A": 0.1, "Bader_charge_e": 0.3}, "emptiest_Si_site_before_it_was_emptied": {"height_A": 1.93, "neighbours_A": {"Ni": [2.33, 2.36, 2.38, 2.45], "Si": [2.56, 2.63, 2.67, 2.79, 2.83]}, "next_atom_beyond_those_A": 3.15, "Voronoi_volume_A3": 14.9}, "nearest_atom_to_that_site_now_A": 2.26, "Zn_to_that_A": 3.79, "host_atoms_well_off_their_sites": 1, "over_the_lowest_form_eV": {"r²SCAN": 0.48}}, {"form": "G", "Zn": {"height_A": 0.16, "neighbours_A": {"Ni": [2.39, 2.4, 2.44], "Si": [2.51, 2.53, 2.62, 2.67, 2.71]}, "next_atom_beyond_those_A": 3.52, "Voronoi_volume_A3": 15.9, "from_the_nearest_Si_site_A": 0.15, "Bader_charge_e": 0.28}, "emptiest_Si_site_before_it_was_emptied": {"height_A": 0.1, "neighbours_A": {"Ni": [2.27, 2.33, 2.35], "Si": [2.49, 2.56, 2.6, 2.61, 2.64, 2.89]}, "next_atom_beyond_those_A": 3.47, "Voronoi_volume_A3": 14.2}, "nearest_atom_to_that_site_now_A": 1.86, "Zn_to_that_A": 2.77, "host_atoms_well_off_their_sites": 2, "over_the_lowest_form_eV": {"r²SCAN": 0.52}}], "main_hops": [{"hop": 1, "between_forms": ["E", "D"], "atoms_that_move_A": [["Zn", 2.81], ["Si", 1.02]], "Zn_at_the_top": {"height_A": 0.2, "neighbours_A": {"Ni": [2.28, 2.31]}, "next_atom_beyond_those_A": 2.58, "Voronoi_volume_A3": 16.5, "Bader_charge_e": 0.4}, "top_over_its_two_ends_eV": {"r²SCAN": [0.54, 0.58]}, "top_over_the_lowest_form_eV": {"r²SCAN": 1.02}}, {"hop": 2, "between_forms": ["one that isn't listed", "one that isn't listed"], "atoms_that_move_A": [["Si", 2.2]], "Si_at_the_top": {"height_A": 1.65, "neighbours_A": {"Ni": [2.24, 2.28], "Si": [2.49]}, "next_atom_beyond_those_A": 2.78, "Voronoi_volume_A3": 17.4, "Bader_charge_e": 0.32}, "top_over_the_lowest_form_eV": {"r²SCAN": 1.11}}, {"hop": 3, "between_forms": ["one that isn't listed", "one that isn't listed"], "atoms_that_move_A": [["Si", 2.23]], "Si_at_the_top": {"height_A": 1.18, "neighbours_A": {"Ni": [2.19, 2.22]}, "next_atom_beyond_those_A": 2.65, "Voronoi_volume_A3": 17.6, "Bader_charge_e": 0.39}, "top_over_the_lowest_form_eV": {"r²SCAN": 1.16}}, {"hop": 4, "between_forms": ["F", "G"], "atoms_that_move_A": [["Si", 2.31], ["Si", 0.94]], "Si_at_the_top": {"height_A": 0.88, "neighbours_A": {"Ni": [2.19, 2.22]}, "next_atom_beyond_those_A": 2.53, "Voronoi_volume_A3": 16.8, "Bader_charge_e": 0.42}, "top_over_its_two_ends_eV": {"r²SCAN": [0.69, 0.66]}, "top_over_the_lowest_form_eV": {"r²SCAN": 1.17}}, {"hop": 5, "between_forms": ["one that isn't listed", "one that isn't listed"], "atoms_that_move_A": [["Si", 2.12], ["Si", 1.38]], "Si_at_the_top": {"height_A": 0.17, "neighbours_A": {"Ni": [2.36], "Si": [2.4, 2.57]}, "next_atom_beyond_those_A": 2.84, "Voronoi_volume_A3": 19.0, "Bader_charge_e": 0.21}, "top_over_the_lowest_form_eV": {"r²SCAN": 1.2}}], "lowest_route_along_[001]": {"hops_in_a_repeat": 26, "repeat_A": {"[001]": 2.69, "[1-20]": 6.02}, "highest_hop": 5, "migration_barrier_eV": {"r²SCAN": 1.2, "PBEsol": 1.04, "RPBE": 0.93}}, "lowest_route_along_[1-20]": {"hops_in_a_repeat": 26, "repeat_A": {"[001]": 2.69, "[1-20]": 6.02}, "highest_hop": 5, "migration_barrier_eV": {"r²SCAN": 1.2, "PBEsol": 1.04, "RPBE": 0.93}}}], "result": {"in the perfect crystal": {"migration_barrier_eV": {"r²SCAN": 1.46, "PBEsol": 1.34, "RPBE": 1.26}}, "along [001]": {"migration_barrier_eV": {"r²SCAN": 1.2, "PBEsol": 1.04, "RPBE": 0.93}}, "along [1-20]": {"migration_barrier_eV": {"r²SCAN": 1.2, "PBEsol": 1.04, "RPBE": 0.93}}, "segregation_energy_eV_negative_if_bound": {"r²SCAN": 0.23, "PBEsol": 0.11, "RPBE": -0.04}, "easiest_top_over_the_lowest_state_in_the_perfect_crystal_eV": {"r²SCAN": 1.43, "PBEsol": 1.15, "RPBE": 0.89}, "easiest_direction_less_the_perfect_crystal_eV": {"r²SCAN": -0.26, "PBEsol": -0.3, "RPBE": -0.33}, "agreement": "The methods agree on the sign. In r²SCAN, PBEsol and RPBE the migration barrier is lower along the boundary. They span 0.07 eV, or 21% of the largest.", "with_the_segregation_energy_counted": {"about": "That difference plus the segregation energy is the change in the activation energy of the flux that this defect carries, while it's dilute and in equilibrium with the perfect crystal. A strongly bound one soon fills its sites, and then gains less. Another defect may carry more.", "easiest_direction_less_the_perfect_crystal_eV": {"r²SCAN": -0.04, "PBEsol": -0.19, "RPBE": -0.37}, "agreement": "In PBEsol and RPBE that flux has a lower activation energy along the boundary. In r²SCAN the difference is within 0.05 eV of zero. They span 0.33 eV, or 89% of the largest."}, "log10_rates": {"about": "The common logarithm of (kT/h) exp(−E/kT), per second, with that migration barrier as E. The prefactor is assumed, and entropies and correlation are left out, so it may be off by a few powers of ten. It's for a defect that is already there.", "at_100_C": {"easiest direction": {"r²SCAN": -3.3, "PBEsol": -1.2, "RPBE": 0.3, "spread": 3.6}, "perfect crystal": {"r²SCAN": -6.8, "PBEsol": -5.2, "RPBE": -4.1, "spread": 2.7}}, "at_400_C": {"easiest direction": {"r²SCAN": 4.2, "PBEsol": 5.4, "RPBE": 6.2, "spread": 2.0}, "perfect crystal": {"r²SCAN": 2.2, "PBEsol": 3.1, "RPBE": 3.7, "spread": 1.5}}}}, "structures": {"of": "Zn in place of Si, with one Si vacancy, at the boundary, relaxed in r²SCAN", "cell_A": [[10.7722, 0.0, 0.0], [5.3861, 12.0437, 0.0], [0.0, 0.0, 25.7388]], "boundary_at_z_A": 12.87, "symbols": "Ni Ni Ni Ni Ni Ni Ni Ni Ni Ni Ni Ni Ni Ni Si Si Si Si Si Si Si Si Si Si Si Si Si Si Si Si Si Si Si Si Si Si Si Si Si Si Si Si Ni Ni Ni Ni Ni Ni Ni Ni Ni Ni Ni Ni Ni Ni Ni Ni Ni Ni Ni Ni Ni Ni Ni Ni Ni Ni Ni Ni Ni Ni Ni Ni Ni Ni Ni Ni Ni Ni Ni Ni Ni Ni Ni Ni Ni Ni Ni Ni Ni Ni Ni Ni Ni Ni Ni Ni Ni Ni Ni Ni Ni Ni Ni Ni Ni Ni Ni Ni Ni Ni Si Si Si Si Si Si Si Si Si Si Si Si Si Si Si Si Si Si Si Si Si Si Si Si Si Si Si Si Si Si Si Si Si Si Si Si Si Si Si Si Si Si Si Si Si Si Si Si Si Si Si Si Si Si Si Si Si Si Si Si Si Si Si Si Si Si Si Si Si Si Si Si Si Si Si Si Si Si Si Si Si Si Si Si Si Si Si Si Si Si Si Si Si Si Si Si Si Si Si Si Si Si Si Si Si Si Si Si Si Si Si Si Si Si Si Si Si Si Si Si Si Si Si Si Si Si Si Si Si Si Si Si Si Si Si Si Si Si Zn", "lowest_form_A": [[2.7, 5.97, 0.09], [7.93, 6.08, 0.41], [4.0, 7.81, 1.36], [-0.06, 3.63, 1.92], [2.58, 9.78, 1.99], [2.78, 9.78, 24.13], [-0.1, 3.77, 24.14], [10.78, 11.99, 0.09], [16.01, 12.1, 0.41], [12.08, 13.83, 1.36], [8.02, 9.65, 1.92], [10.65, 15.8, 1.99], [10.86, 15.8, 24.13], [7.97, 9.79, 24.14], [1.38, 4.05, 0.1], [4.01, 4.06, 0.12], [-1.51, 4.12, 0.16], [4.1, 9.95, 0.28], [1.2, 1.73, 1.26], [6.46, 7.84, 1.29], [1.62, 7.74, 1.3], [3.99, 5.5, 23.76], [6.82, 5.53, 23.78], [1.36, 5.6, 23.8], [-1.44, 5.64, 23.81], [6.92, 7.82, 24.72], [3.88, 7.79, 24.83], [2.76, 2.06, 25.24], [9.46, 10.07, 0.1], [12.09, 10.08, 0.12], [6.57, 10.14, 0.16], [12.18, 15.97, 0.28], [9.27, 7.75, 1.26], [14.54, 13.86, 1.29], [9.7, 13.76, 1.3], [12.07, 11.52, 23.76], [14.9, 11.56, 23.78], [9.44, 11.62, 23.8], [6.64, 11.66, 23.81], [15.0, 13.84, 24.72], [11.96, 13.81, 24.83], [10.84, 8.08, 25.24], [0.01, 7.23, 3.01], [5.46, 7.24, 3.22], [2.66, 4.86, 4.15], [5.41, 10.86, 4.19], [2.68, 8.4, 5.48], [0.07, 2.37, 5.52], [0.02, 5.98, 6.62], [5.41, 5.96, 6.68], [5.41, 9.59, 7.74], [2.73, 3.58, 7.77], [0.0, 1.09, 9.06], [2.72, 7.12, 9.05], [0.06, 4.75, 10.19], [5.46, 4.71, 10.27], [2.64, 2.25, 11.25], [5.44, 8.28, 11.2], [2.71, 6.06, 12.94], [-2.43, 6.03, 13.37], [1.33, 4.22, 14.16], [5.34, 8.46, 14.85], [2.79, 2.26, 14.84], [5.36, 4.83, 15.87], [-0.07, 4.78, 16.07], [2.7, 7.16, 17.02], [-0.03, 1.18, 17.04], [2.7, 3.64, 18.35], [5.31, 9.67, 18.39], [5.36, 6.05, 19.5], [-0.02, 6.08, 19.54], [-0.03, 2.45, 20.61], [2.67, 8.44, 20.64], [5.37, 10.95, 21.9], [2.67, 4.9, 21.95], [5.38, 7.29, 23.11], [-0.04, 7.33, 23.13], [8.09, 13.25, 3.02], [13.54, 13.26, 3.22], [10.74, 10.89, 4.15], [13.49, 16.88, 4.2], [10.77, 14.42, 5.49], [8.14, 8.39, 5.5], [8.09, 12.01, 6.64], [13.48, 11.99, 6.68], [13.5, 15.61, 7.76], [10.79, 9.62, 7.77], [8.13, 7.12, 9.05], [10.78, 13.15, 9.07], [8.08, 10.75, 10.24], [13.48, 10.72, 10.26], [10.7, 8.23, 11.24], [13.52, 14.11, 11.25], [10.7, 12.04, 12.97], [5.5, 12.04, 13.21], [9.4, 10.17, 14.2], [13.46, 14.42, 14.76], [10.95, 8.28, 14.88], [13.44, 10.88, 15.88], [7.99, 10.82, 16.07], [10.78, 13.2, 16.99], [8.06, 7.22, 17.08], [10.77, 9.67, 18.35], [13.4, 15.69, 18.33], [13.44, 12.08, 19.5], [8.07, 12.1, 19.53], [8.05, 8.48, 20.63], [10.76, 14.46, 20.63], [13.45, 16.96, 21.89], [10.75, 10.93, 21.95], [13.46, 13.31, 23.11], [8.04, 13.36, 23.13], [3.99, 5.64, 2.29], [1.37, 5.44, 2.31], [-1.4, 5.47, 2.36], [6.72, 5.47, 2.42], [4.02, 9.02, 3.6], [1.34, 3.01, 3.65], [4.01, 3.02, 3.7], [-1.31, 3.01, 3.75], [1.33, 6.63, 4.82], [-1.31, 6.6, 4.83], [4.04, 6.6, 4.88], [6.78, 6.59, 4.9], [4.04, 4.21, 5.99], [4.05, 10.21, 5.99], [1.38, 4.22, 6.01], [-1.32, 4.2, 6.02], [6.77, 7.75, 7.26], [1.38, 1.75, 7.29], [4.05, 7.76, 7.26], [1.36, 7.77, 7.28], [-1.3, 5.35, 8.46], [1.36, 5.36, 8.42], [6.76, 5.33, 8.49], [4.09, 5.33, 8.5], [6.77, 8.92, 9.54], [1.34, 2.96, 9.57], [4.06, 8.96, 9.6], [1.35, 8.96, 9.62], [1.4, 6.51, 10.87], [-1.42, 6.3, 11.11], [4.04, 6.43, 10.93], [6.86, 6.45, 10.94], [-3.84, 4.35, 14.12], [1.54, 4.24, 11.91], [2.6, 9.96, 12.36], [4.04, 7.99, 12.96], [1.39, 7.95, 12.98], [1.3, 2.08, 13.12], [4.15, 10.34, 14.13], [-1.09, 4.26, 14.01], [3.77, 4.3, 14.14], [1.42, 6.37, 15.15], [4.01, 6.6, 15.18], [6.78, 6.62, 15.23], [-1.3, 6.58, 15.34], [1.36, 3.03, 16.46], [4.0, 9.05, 16.56], [1.39, 9.04, 16.58], [6.68, 9.02, 16.61], [4.05, 5.42, 17.7], [6.69, 5.44, 17.68], [1.33, 5.42, 17.74], [-1.38, 5.44, 17.75], [1.34, 7.82, 18.86], [1.33, 1.84, 18.85], [4.0, 7.82, 18.87], [6.7, 7.85, 18.88], [-1.38, 4.28, 20.1], [4.0, 10.3, 20.15], [1.34, 4.27, 20.14], [4.02, 4.26, 20.15], [6.71, 6.68, 21.29], [4.03, 6.67, 21.31], [-1.35, 6.72, 21.34], [1.3, 6.7, 21.36], [-1.38, 3.1, 22.4], [4.05, 9.08, 22.42], [1.3, 3.09, 22.5], [4.04, 3.05, 22.5], [12.06, 11.66, 2.29], [9.45, 11.47, 2.31], [6.68, 11.5, 2.36], [14.8, 11.5, 2.42], [12.1, 15.04, 3.6], [9.42, 9.03, 3.65], [12.09, 9.05, 3.69], [6.76, 9.04, 3.74], [9.41, 12.65, 4.84], [6.77, 12.63, 4.84], [12.12, 12.62, 4.88], [14.85, 12.62, 4.92], [12.11, 10.24, 5.99], [12.14, 16.22, 6.0], [9.45, 10.24, 6.0], [6.76, 10.21, 6.0], [14.83, 13.79, 7.29], [9.47, 7.76, 7.28], [12.13, 13.8, 7.29], [9.45, 13.8, 7.29], [6.75, 11.37, 8.43], [9.43, 11.38, 8.44], [14.81, 11.34, 8.47], [12.15, 11.36, 8.49], [14.83, 15.0, 9.67], [9.43, 8.96, 9.57], [12.19, 14.96, 9.64], [9.45, 15.01, 9.64], [9.47, 12.53, 10.89], [6.68, 12.53, 10.9], [12.03, 12.38, 10.95], [14.94, 12.36, 10.98], [6.51, 10.22, 11.84], [9.55, 10.2, 11.94], [10.76, 16.0, 12.37], [12.05, 13.96, 12.96], [9.46, 14.0, 12.99], [14.94, 14.02, 12.98], [9.51, 8.02, 13.15], [6.86, 10.23, 14.19], [11.84, 10.31, 14.17], [9.45, 12.4, 15.13], [12.06, 12.62, 15.17], [14.85, 12.64, 15.18], [6.73, 12.59, 15.27], [9.44, 9.04, 16.44], [12.1, 15.07, 16.49], [9.44, 15.05, 16.55], [14.76, 15.05, 16.53], [12.12, 11.46, 17.7], [14.77, 11.47, 17.7], [9.41, 11.46, 17.73], [6.68, 11.46, 17.76], [9.43, 13.85, 18.84], [9.41, 7.86, 18.87], [12.08, 13.85, 18.85], [14.78, 13.87, 18.85], [6.71, 10.31, 20.12], [12.09, 16.31, 20.12], [9.42, 10.3, 20.14], [12.09, 10.28, 20.16], [14.78, 12.71, 21.29], [12.11, 12.69, 21.31], [6.73, 12.75, 21.33], [9.38, 12.72, 21.36], [6.7, 9.12, 22.41], [12.12, 15.1, 22.42], [9.38, 9.11, 22.51], [12.12, 9.08, 22.51], [6.88, 7.92, 13.05]], "top_of_the_easiest_route_A": [[2.7, 5.97, 0.09], [7.93, 6.08, 0.41], [4.0, 7.81, 1.36], [-0.06, 3.63, 1.92], [2.58, 9.78, 1.99], [2.78, 9.78, 24.13], [-0.1, 3.77, 24.14], [10.78, 11.99, 0.09], [16.01, 12.1, 0.41], [12.08, 13.83, 1.36], [8.02, 9.65, 1.92], [10.65, 15.8, 1.99], [10.86, 15.8, 24.13], [7.97, 9.79, 24.14], [1.38, 4.05, 0.1], [4.01, 4.06, 0.12], [-1.51, 4.12, 0.16], [4.1, 9.95, 0.28], [1.2, 1.73, 1.26], [6.46, 7.84, 1.29], [1.62, 7.74, 1.3], [3.99, 5.5, 23.76], [6.82, 5.53, 23.78], [1.36, 5.6, 23.8], [-1.44, 5.64, 23.81], [6.92, 7.82, 24.72], [3.88, 7.79, 24.83], [2.76, 2.06, 25.24], [9.46, 10.07, 0.1], [12.09, 10.08, 0.12], [6.57, 10.14, 0.16], [12.18, 15.97, 0.28], [9.27, 7.75, 1.26], [14.54, 13.86, 1.29], [9.7, 13.76, 1.3], [12.07, 11.52, 23.76], [14.9, 11.56, 23.78], [9.44, 11.62, 23.8], [6.64, 11.66, 23.81], [15.0, 13.84, 24.72], [11.96, 13.81, 24.83], [10.84, 8.08, 25.24], [0.01, 7.23, 3.01], [5.46, 7.24, 3.21], [2.66, 4.86, 4.13], [5.41, 10.86, 4.19], [2.69, 8.41, 5.48], [0.06, 2.37, 5.5], [0.02, 5.99, 6.6], [5.39, 5.98, 6.63], [5.41, 9.61, 7.75], [2.72, 3.58, 7.73], [0.04, 1.1, 9.09], [2.69, 7.14, 9.04], [0.06, 4.75, 10.16], [5.35, 4.7, 10.15], [2.72, 2.36, 11.29], [5.44, 8.31, 11.25], [2.72, 5.98, 12.86], [-2.65, 6.0, 13.49], [1.29, 4.21, 14.22], [5.41, 8.43, 14.8], [2.77, 2.24, 14.86], [5.3, 4.8, 15.9], [-0.05, 4.8, 16.13], [2.71, 7.17, 17.04], [-0.02, 1.16, 17.07], [2.69, 3.61, 18.39], [5.32, 9.66, 18.37], [5.36, 6.04, 19.51], [0.0, 6.07, 19.57], [-0.04, 2.44, 20.63], [2.68, 8.44, 20.64], [5.37, 10.94, 21.9], [2.68, 4.9, 21.95], [5.37, 7.29, 23.11], [-0.04, 7.33, 23.14], [8.09, 13.25, 3.02], [13.54, 13.26, 3.22], [10.74, 10.89, 4.16], [13.48, 16.88, 4.2], [10.78, 14.43, 5.48], [8.14, 8.41, 5.47], [8.09, 12.0, 6.64], [13.48, 12.0, 6.69], [13.51, 15.61, 7.76], [10.8, 9.63, 7.78], [8.13, 7.17, 8.96], [10.79, 13.15, 9.07], [8.1, 10.81, 10.26], [13.5, 10.73, 10.28], [10.7, 8.3, 11.27], [13.52, 14.2, 11.27], [10.75, 12.08, 12.97], [5.56, 12.0, 13.17], [9.45, 10.19, 14.22], [13.57, 14.31, 14.86], [10.91, 8.24, 14.86], [13.45, 10.82, 15.89], [7.99, 10.8, 16.07], [10.78, 13.17, 17.02], [8.05, 7.2, 17.12], [10.77, 9.65, 18.36], [13.4, 15.68, 18.37], [13.44, 12.07, 19.51], [8.07, 12.08, 19.55], [8.05, 8.47, 20.65], [10.76, 14.46, 20.64], [13.46, 16.96, 21.91], [10.76, 10.92, 21.95], [13.45, 13.31, 23.11], [8.04, 13.35, 23.13], [3.99, 5.64, 2.28], [1.37, 5.44, 2.3], [-1.4, 5.47, 2.36], [6.72, 5.47, 2.42], [4.02, 9.02, 3.59], [1.34, 3.0, 3.65], [4.01, 3.02, 3.69], [-1.32, 3.02, 3.74], [1.34, 6.63, 4.81], [-1.31, 6.61, 4.82], [4.03, 6.61, 4.86], [6.78, 6.61, 4.89], [4.04, 4.22, 5.96], [4.05, 10.22, 5.99], [1.37, 4.22, 5.98], [-1.32, 4.2, 6.01], [6.75, 7.76, 7.23], [1.37, 1.74, 7.28], [4.05, 7.78, 7.26], [1.35, 7.79, 7.27], [-1.32, 5.37, 8.42], [1.37, 5.37, 8.38], [6.76, 5.37, 8.49], [4.07, 5.37, 8.42], [6.77, 8.92, 9.56], [1.37, 2.96, 9.56], [4.07, 8.97, 9.6], [1.35, 9.0, 9.64], [1.35, 6.56, 10.84], [-1.41, 6.54, 10.81], [4.1, 6.53, 10.81], [6.42, 4.43, 13.04], [1.4, 4.25, 11.95], [2.63, 9.95, 12.38], [4.02, 7.95, 12.97], [1.4, 7.93, 12.99], [6.8, 7.84, 13.0], [1.28, 2.07, 13.14], [4.2, 10.32, 14.12], [-1.21, 4.22, 14.25], [3.73, 4.28, 14.29], [1.41, 6.36, 15.17], [4.03, 6.61, 15.22], [6.74, 6.52, 15.27], [-1.36, 6.55, 15.36], [1.35, 3.01, 16.49], [4.03, 9.03, 16.53], [1.37, 9.01, 16.57], [6.7, 8.99, 16.61], [4.03, 5.39, 17.72], [6.68, 5.41, 17.67], [1.36, 5.43, 17.78], [-1.39, 5.44, 17.79], [1.35, 7.82, 18.86], [1.33, 1.81, 18.88], [4.01, 7.81, 18.87], [6.7, 7.84, 18.9], [-1.37, 4.28, 20.12], [4.0, 10.29, 20.14], [1.34, 4.26, 20.16], [4.02, 4.24, 20.16], [6.71, 6.67, 21.3], [4.03, 6.66, 21.31], [-1.35, 6.72, 21.34], [1.31, 6.69, 21.38], [-1.38, 3.09, 22.41], [4.05, 9.07, 22.43], [1.3, 3.08, 22.51], [4.04, 3.05, 22.51], [12.07, 11.66, 2.29], [9.45, 11.46, 2.31], [6.68, 11.49, 2.36], [14.8, 11.5, 2.42], [12.1, 15.04, 3.6], [9.43, 9.04, 3.64], [12.09, 9.05, 3.69], [6.76, 9.04, 3.72], [9.41, 12.65, 4.83], [6.77, 12.63, 4.84], [12.13, 12.63, 4.89], [14.85, 12.62, 4.91], [12.12, 10.25, 6.0], [12.13, 16.24, 6.02], [9.46, 10.24, 6.01], [6.76, 10.22, 6.0], [14.85, 13.79, 7.29], [9.48, 7.79, 7.23], [12.14, 13.81, 7.28], [9.46, 13.79, 7.26], [6.76, 11.37, 8.45], [9.43, 11.4, 8.44], [14.83, 11.36, 8.49], [12.16, 11.37, 8.51], [14.82, 14.99, 9.61], [9.42, 8.99, 9.57], [12.17, 15.0, 9.64], [9.45, 14.98, 9.54], [9.5, 12.57, 10.91], [6.71, 12.58, 10.95], [12.09, 12.45, 10.97], [14.92, 12.4, 10.98], [6.54, 10.22, 11.82], [9.59, 10.24, 11.97], [9.49, 16.28, 11.93], [12.08, 14.09, 13.06], [9.52, 14.03, 13.07], [14.92, 14.0, 13.04], [9.38, 8.04, 13.15], [7.02, 10.11, 14.12], [11.84, 10.31, 14.17], [9.47, 12.39, 15.17], [12.08, 12.61, 15.19], [14.9, 12.54, 15.22], [6.72, 12.55, 15.27], [9.44, 9.02, 16.46], [12.11, 15.06, 16.46], [9.44, 15.01, 16.58], [14.78, 15.05, 16.61], [12.12, 11.43, 17.7], [14.77, 11.45, 17.7], [9.41, 11.44, 17.74], [6.7, 11.44, 17.77], [9.43, 13.82, 18.87], [9.41, 7.85, 18.89], [12.08, 13.84, 18.84], [14.78, 13.86, 18.87], [6.71, 10.29, 20.12], [12.09, 16.3, 20.14], [9.42, 10.28, 20.15], [12.09, 10.27, 20.16], [14.78, 12.7, 21.3], [12.11, 12.68, 21.31], [6.73, 12.74, 21.34], [9.39, 12.71, 21.37], [6.7, 9.12, 22.42], [12.13, 15.1, 22.43], [9.38, 9.11, 22.51], [12.12, 9.07, 22.51], [-1.78, 4.38, 11.82]]}, "run_times": ["search for forms and paths on the learned potential PET-MAD (251 atoms): 24,070 s on 16 vCPUs (AMD EPYC).", "r²SCAN relaxations of forms, paths and saddles in the DFT code, 21 runs (251 atoms): 11 to 217 s each on one H100.", "force constants on the learned potential PET-MAD, from which DFT's optimiser starts, 18 runs (251 atoms): 162 to 821 s each on 8 vCPUs (AMD EPYC, Intel Xeon).", "search for forms and paths on the learned potential PET-MAD, 14 runs (95 to 251 atoms): 2 to 508 s each on 8 vCPUs (AMD EPYC, Intel Xeon).", "r²SCAN single point, with a search for lower electronic states, in the DFT code, 12 runs (251 atoms): 58 to 78 s each on one H100.", "PBEsol stresses of the perfect crystal, for its lattice, in the DFT code (3 atoms): 6 s on 16 vCPUs (AMD EPYC).", "PBEsol single point, with a search for lower electronic states, in the DFT code, 4 runs (251 atoms): 30 to 33 s each on one H100.", "RPBE stresses of the perfect crystal, for its lattice, in the DFT code (3 atoms): 6 s on 16 vCPUs (AMD EPYC).", "RPBE single point, with a search for lower electronic states, in the DFT code, 4 runs (251 atoms): 32 to 34 s each on one H100.", "r²SCAN single point, with a search for lower electronic states, in the DFT code (252 atoms): 59 s on one H200.", "PBEsol single point, with a search for lower electronic states, in the DFT code (252 atoms): 736 s on 16 vCPUs (AMD EPYC).", "RPBE single point, with a search for lower electronic states, in the DFT code (252 atoms): 974 s on 16 vCPUs (AMD EPYC).", "r²SCAN relaxations of forms, paths and saddles in the DFT code, 5 runs (95 atoms): 210 to 301 s each on 8 vCPUs (AMD EPYC 9755).", "r²SCAN single point, with a search for lower electronic states, in the DFT code, 7 runs (95 to 96 atoms): 488 to 691 s each on 8 vCPUs (AMD EPYC, AMD EPYC 9755).", "PBEsol single point, with a search for lower electronic states, in the DFT code, 4 runs (95 to 96 atoms): 199 to 223 s each on 8 vCPUs (AMD EPYC, AMD EPYC 9755).", "RPBE single point, with a search for lower electronic states, in the DFT code, 4 runs (95 to 96 atoms): 197 to 275 s each on 8 vCPUs (AMD EPYC, AMD EPYC 9755)."]}